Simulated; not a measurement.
{"material": "amorphous La₁O₁.₂₉N₀.₁₄ on GaN", "family": "amorphous insulators on GaN and silicon carbide", "design": {"channel": "GaN", "host": "La", "guest": null, "share": 0.3, "nitrogen": 0.1}, "what": "one periodic stack of partly crystallised La₁O₁.₂₉N₀.₁₄ and GaN(0001), with two interfaces", "formula": "Ga120La40H18N126O60", "method": "Quenched from the melt with the learned potential PET-MAD, and partly relaxed in r²SCAN with the channel's inner planes held. The barriers use this stack's line-up, HSE06 edges for the channel, and dielectric-dependent PBE0 edges for the vibrating glass. The channel is two mirrored halves, whose backs are capped with hydrogen and face each other across a gap.", "check_against_measurements": {"summary": "Barriers for holes were compared with 18 photoemission values from three groups, mostly of simple oxides on GaN. A change of insulator within one group's values was 0.63 eV off, against 1.03 eV for predicting no change, but among the metal oxides alone it was hardly better than predicting no change. Barriers for electrons failed the same check (1.6 eV off, no better than no change), and oxynitrides, the interface's own dipole and the other properties are unchecked.", "properties": {"barrier for holes": {"bar": "missed, with an error in a change of 0.63 eV, where 0.5 was allowed and predicting no change gives 1.03", "least_change_taken_as_resolved": "0.65 eV"}}, "failed": {"barrier for electrons": "an error in a change of 1.63 eV, against a bar of 0.50 and 1.60 for predicting no change"}}, "known_limit": "Against 12 measured cases on GaN and SiC, ten of this method's conduction edges were within about 0.8 eV, as often high as low. MgO's was about 3 eV too low, and that of an oxide of Al and Ti 1.5 eV too high. So a change in the barrier for electrons between insulators was no better than predicting none.", "caveats": ["By our own rule, a cell is partly crystallised if its cations' strongest Bragg peak is over half a perfect crystal's. Glassy ones have 0.15 to 0.4 of it, and some lie between.", "The hybrid's gaps of these glasses can miss those of real films by about 2 eV either way. Silica's is 9.9 eV against a measured 8.9 (Afanas'ev and Stesmans, 2000), and MgO's barriers on GaN are 2.3 eV for holes and 0.1 for electrons, against a measured 1.2 and 2.8 (Supardan and colleagues, 2019)."], "caution": "Some of these results are doubtful; see the notes after them.", "against_photoemission": "This very pair wasn't compared. In the check's La₂O₃ on GaN, the barrier for holes is 0.97 eV below one group's measured value. Nitrogen moves the valence edge, and this design may miss by another amount.", "quench_ps": 13.8, "partly_crystallised": true, "strongest_bragg_peak_of_the_cations": 0.507, "barriers_ev": {"electrons": 1.197, "holes": -0.433}, "r2scan_gap_at_one_k_point_ev": 1.279, "largest_force_left_ev_angstrom": 0.215, "structure_from_learned_potential": {"lattice_angstrom": [[9.567, 5.524, 0.0], [-9.567, 5.524, 0.0], [0.0, 0.0, 49.666]], "sites_fractional": [["Ga", 0.0022, 0.5008, 0.5656], ["Ga", 0.1712, 0.8347, 0.5557], ["Ga", 0.0009, 1.0, 0.5548], ["Ga", 0.1608, 0.3294, 0.566], ["Ga", 0.3379, 0.6702, 0.5656], ["Ga", 0.3241, 0.1596, 0.567], ["Ga", 0.4924, 0.4901, 0.5654], ["Ga", 0.6722, 0.8258, 0.5652], ["Ga", 0.5045, 0.0041, 0.5641], ["Ga", 0.6649, 0.3343, 0.5691], ["Ga", 0.841, 0.6653, 0.565], ["Ga", 0.8312, 0.1619, 0.5666], ["N", 0.1694, 0.6666, 0.5514], ["N", 0.3363, 0.002, 0.5509], ["N", 0.1671, 0.1681, 0.5508], ["N", 0.3285, 0.4979, 0.5527], ["N", 0.507, 0.8353, 0.5526], ["N", 0.4937, 0.324, 0.553], ["N", 0.6674, 0.6572, 0.5525], ["N", 0.8322, 0.9973, 0.5512], ["N", 0.6706, 0.1706, 0.5526], ["N", 0.8342, 0.4972, 0.5524], ["N", 0.0025, 0.8333, 0.55], ["N", 0.9966, 0.3306, 0.5526], ["Ga", 0.1668, 0.6633, 0.5116], ["Ga", 0.3367, 0.0035, 0.5114], ["Ga", 0.1704, 0.1705, 0.5114], ["Ga", 0.3331, 0.4997, 0.5131], ["Ga", 0.5008, 0.8336, 0.513], ["Ga", 0.5006, 0.3325, 0.5137], ["Ga", 0.6661, 0.6647, 0.513], ["Ga", 0.8298, 0.0002, 0.5115], ["Ga", 0.6681, 0.169, 0.5134], ["Ga", 0.8325, 0.498, 0.5133], ["Ga", 0.9981, 0.8308, 0.51], ["Ga", 0.9992, 0.3325, 0.5133], ["N", 0.0, 0.5, 0.4997], ["N", 0.1667, 0.8333, 0.4997], ["N", 0.0, 0.0, 0.4997], ["N", 0.1667, 0.3333, 0.4997], ["N", 0.3333, 0.6667, 0.4997], ["N", 0.3333, 0.1667, 0.4997], ["N", 0.5, 0.5, 0.4997], ["N", 0.6667, 0.8333, 0.4997], ["N", 0.5, 0.0, 0.4997], ["N", 0.6667, 0.3333, 0.4997], ["N", 0.8333, 0.6667, 0.4997], ["N", 0.8333, 0.1667, 0.4997], ["Ga", 0.0, 0.5, 0.4603], ["Ga", 0.1667, 0.8333, 0.4603], ["Ga", 0.0, 0.0, 0.4603], ["Ga", 0.1667, 0.3333, 0.4603], ["Ga", 0.3333, 0.6667, 0.4603], ["Ga", 0.3333, 0.1667, 0.4603], ["Ga", 0.5, 0.5, 0.4603], ["Ga", 0.6667, 0.8333, 0.4603], ["Ga", 0.5, 0.0, 0.4603], ["Ga", 0.6667, 0.3333, 0.4603], ["Ga", 0.8333, 0.6667, 0.4603], ["Ga", 0.8333, 0.1667, 0.4603], ["N", 0.1667, 0.6667, 0.4474], ["N", 0.3333, 1.0, 0.4474], ["N", 0.1667, 0.1667, 0.4474], ["N", 0.3333, 0.5, 0.4474], ["N", 0.5, 0.8333, 0.4474], ["N", 0.5, 0.3333, 0.4474], ["N", 0.6667, 0.6667, 0.4474], ["N", 0.8333, 1.0, 0.4474], ["N", 0.6667, 0.1667, 0.4474], ["N", 0.8333, 0.5, 0.4474], ["N", 0.0, 0.8333, 0.4474], ["N", 1.0, 0.3333, 0.4474], ["Ga", 0.1667, 0.6667, 0.408], ["Ga", 0.3333, 1.0, 0.408], ["Ga", 0.1667, 0.1667, 0.408], ["Ga", 0.3333, 0.5, 0.408], ["Ga", 0.5, 0.8333, 0.408], ["Ga", 0.5, 0.3333, 0.408], ["Ga", 0.6667, 0.6667, 0.408], ["Ga", 0.8333, 1.0, 0.408], ["Ga", 0.6667, 0.1667, 0.408], ["Ga", 0.8333, 0.5, 0.408], ["Ga", 0.0, 0.8333, 0.408], ["Ga", 1.0, 0.3333, 0.408], ["N", 0.0, 0.5, 0.3952], ["N", 0.1667, 0.8333, 0.3952], ["N", 0.0, 0.0, 0.3952], ["N", 0.1667, 0.3333, 0.3952], ["N", 0.3333, 0.6667, 0.3952], ["N", 0.3333, 0.1667, 0.3952], ["N", 0.5, 0.5, 0.3952], ["N", 0.6667, 0.8333, 0.3952], ["N", 0.5, 0.0, 0.3952], ["N", 0.6667, 0.3333, 0.3952], ["N", 0.8333, 0.6667, 0.3952], ["N", 0.8333, 0.1667, 0.3952], ["Ga", 0.0, 0.5, 0.3558], ["Ga", 0.1667, 0.8333, 0.3558], ["Ga", 0.0, 0.0, 0.3558], ["Ga", 0.1667, 0.3333, 0.3558], ["Ga", 0.3333, 0.6667, 0.3558], ["Ga", 0.3333, 0.1667, 0.3558], ["Ga", 0.5, 0.5, 0.3558], ["Ga", 0.6667, 0.8333, 0.3558], ["Ga", 0.5, 0.0, 0.3558], ["Ga", 0.6667, 0.3333, 0.3558], ["Ga", 0.8333, 0.6667, 0.3558], ["Ga", 0.8333, 0.1667, 0.3558], ["N", 0.1667, 0.6667, 0.3429], ["N", 0.3333, 1.0, 0.3429], ["N", 0.1667, 0.1667, 0.3429], ["N", 0.3333, 0.5, 0.3429], ["N", 0.5, 0.8333, 0.3429], ["N", 0.5, 0.3333, 0.3429], ["N", 0.6667, 0.6667, 0.3429], ["N", 0.8333, 1.0, 0.3429], ["N", 0.6667, 0.1667, 0.3429], ["N", 0.8333, 0.5, 0.3429], ["N", 0.0, 0.8333, 0.3429], ["N", 1.0, 0.3333, 0.3429], ["H", 0.3333, 1.0, 0.3223], ["H", 0.1667, 0.1667, 0.3223], ["H", 0.3333, 0.5, 0.3223], ["H", 0.5, 0.8333, 0.3223], ["H", 0.6667, 0.6667, 0.3223], ["H", 0.6667, 0.1667, 0.3223], ["H", 0.8333, 0.5, 0.3223], ["H", 0.0, 0.8333, 0.3223], ["H", 1.0, 0.3333, 0.3223], ["Ga", 0.0065, 0.5007, 0.9954], ["Ga", 0.1866, 0.8488, 0.9978], ["Ga", 0.0202, 0.9987, 0.0023], ["Ga", 0.1828, 0.34, 0.0004], ["Ga", 0.3397, 0.6945, 0.0002], ["Ga", 0.3141, 0.1514, 0.0038], ["Ga", 0.4976, 0.4987, 0.0066], ["Ga", 0.669, 0.8301, 0.9986], ["Ga", 0.4875, 0.983, 0.0025], ["Ga", 0.6603, 0.3206, 0.9974], ["Ga", 0.8359, 0.6631, 0.9994], ["Ga", 0.8419, 0.1632, 0.9975], ["N", 0.1624, 0.6673, 0.0127], ["N", 0.3391, 0.0052, 0.0165], ["N", 0.1652, 0.1726, 0.0163], ["N", 0.3386, 0.5163, 0.0125], ["N", 0.5132, 0.8341, 0.0158], ["N", 0.4919, 0.3258, 0.0114], ["N", 0.6687, 0.6636, 0.0127], ["N", 0.8429, 0.9948, 0.0106], ["N", 0.6664, 0.1565, 0.0107], ["N", 0.83, 0.4902, 0.0104], ["N", 0.0036, 0.8249, 0.013], ["N", 0.0069, 0.3336, 0.0107], ["Ga", 0.1648, 0.6663, 0.0516], ["Ga", 0.3331, 0.999, 0.0544], ["Ga", 0.1659, 0.1675, 0.0544], ["Ga", 0.3321, 0.5026, 0.0528], ["Ga", 0.5014, 0.8328, 0.0537], ["Ga", 0.4999, 0.3309, 0.0527], ["Ga", 0.6691, 0.6689, 0.0527], ["Ga", 0.8343, 0.9997, 0.0513], ["Ga", 0.6669, 0.1649, 0.0513], ["Ga", 0.8341, 0.4987, 0.0508], ["Ga", 0.001, 0.8315, 0.0522], ["Ga", 0.0005, 0.334, 0.0509], ["N", 0.0, 0.5, 0.0652], ["N", 0.1667, 0.8333, 0.0652], ["N", 0.0, 0.0, 0.0652], ["N", 0.1667, 0.3333, 0.0652], ["N", 0.3333, 0.6667, 0.0652], ["N", 0.3333, 0.1667, 0.0652], ["N", 0.5, 0.5, 0.0652], ["N", 0.6667, 0.8333, 0.0652], ["N", 0.5, 0.0, 0.0652], ["N", 0.6667, 0.3333, 0.0652], ["N", 0.8333, 0.6667, 0.0652], ["N", 0.8333, 0.1667, 0.0652], ["Ga", 0.0, 0.5, 0.1046], ["Ga", 0.1667, 0.8333, 0.1046], ["Ga", 0.0, 0.0, 0.1046], ["Ga", 0.1667, 0.3333, 0.1046], ["Ga", 0.3333, 0.6667, 0.1046], ["Ga", 0.3333, 0.1667, 0.1046], ["Ga", 0.5, 0.5, 0.1046], ["Ga", 0.6667, 0.8333, 0.1046], ["Ga", 0.5, 0.0, 0.1046], ["Ga", 0.6667, 0.3333, 0.1046], ["Ga", 0.8333, 0.6667, 0.1046], ["Ga", 0.8333, 0.1667, 0.1046], ["N", 0.1667, 0.6667, 0.1175], ["N", 0.3333, 1.0, 0.1175], ["N", 0.1667, 0.1667, 0.1175], ["N", 0.3333, 0.5, 0.1175], ["N", 0.5, 0.8333, 0.1175], ["N", 0.5, 0.3333, 0.1175], ["N", 0.6667, 0.6667, 0.1175], ["N", 0.8333, 1.0, 0.1175], ["N", 0.6667, 0.1667, 0.1175], ["N", 0.8333, 0.5, 0.1175], ["N", 0.0, 0.8333, 0.1175], ["N", 1.0, 0.3333, 0.1175], ["Ga", 0.1667, 0.6667, 0.1569], ["Ga", 0.3333, 1.0, 0.1569], ["Ga", 0.1667, 0.1667, 0.1569], ["Ga", 0.3333, 0.5, 0.1569], ["Ga", 0.5, 0.8333, 0.1569], ["Ga", 0.5, 0.3333, 0.1569], ["Ga", 0.6667, 0.6667, 0.1569], ["Ga", 0.8333, 1.0, 0.1569], ["Ga", 0.6667, 0.1667, 0.1569], ["Ga", 0.8333, 0.5, 0.1569], ["Ga", 0.0, 0.8333, 0.1569], ["Ga", 1.0, 0.3333, 0.1569], ["N", 0.0, 0.5, 0.1698], ["N", 0.1667, 0.8333, 0.1698], ["N", 0.0, 0.0, 0.1698], ["N", 0.1667, 0.3333, 0.1698], ["N", 0.3333, 0.6667, 0.1698], ["N", 0.3333, 0.1667, 0.1698], ["N", 0.5, 0.5, 0.1698], ["N", 0.6667, 0.8333, 0.1698], ["N", 0.5, 0.0, 0.1698], ["N", 0.6667, 0.3333, 0.1698], ["N", 0.8333, 0.6667, 0.1698], ["N", 0.8333, 0.1667, 0.1698], ["Ga", 0.0, 0.5, 0.2092], ["Ga", 0.1667, 0.8333, 0.2092], ["Ga", 0.0, 0.0, 0.2092], ["Ga", 0.1667, 0.3333, 0.2092], ["Ga", 0.3333, 0.6667, 0.2092], ["Ga", 0.3333, 0.1667, 0.2092], ["Ga", 0.5, 0.5, 0.2092], ["Ga", 0.6667, 0.8333, 0.2092], ["Ga", 0.5, 0.0, 0.2092], ["Ga", 0.6667, 0.3333, 0.2092], ["Ga", 0.8333, 0.6667, 0.2092], ["Ga", 0.8333, 0.1667, 0.2092], ["N", 0.1667, 0.6667, 0.2221], ["N", 0.3333, 1.0, 0.2221], ["N", 0.1667, 0.1667, 0.2221], ["N", 0.3333, 0.5, 0.2221], ["N", 0.5, 0.8333, 0.2221], ["N", 0.5, 0.3333, 0.2221], ["N", 0.6667, 0.6667, 0.2221], ["N", 0.8333, 1.0, 0.2221], ["N", 0.6667, 0.1667, 0.2221], ["N", 0.8333, 0.5, 0.2221], ["N", 0.0, 0.8333, 0.2221], ["N", 1.0, 0.3333, 0.2221], ["H", 0.3333, 1.0, 0.2426], ["H", 0.1667, 0.1667, 0.2426], ["H", 0.3333, 0.5, 0.2426], ["H", 0.5, 0.8333, 0.2426], ["H", 0.6667, 0.6667, 0.2426], ["H", 0.6667, 0.1667, 0.2426], ["H", 0.8333, 0.5, 0.2426], ["H", 0.0, 0.8333, 0.2426], ["H", 1.0, 0.3333, 0.2426], ["O", 0.6814, 0.226, 0.6611], ["O", 0.806, 0.452, 0.8884], ["La", 0.774, 0.4409, 0.6892], ["La", 0.4612, 0.1558, 0.6279], ["O", 0.2707, 0.5511, 0.9152], ["La", 0.6764, 0.0403, 0.812], ["O", 0.8465, 0.153, 0.9601], ["O", 0.8952, 0.2276, 0.7152], ["O", 0.1786, 0.9598, 0.8148], ["O", 0.6568, 0.0304, 0.7639], ["O", 0.042, 0.548, 0.7831], ["La", 0.1219, 0.3375, 0.6993], ["O", 0.1553, 0.1253, 0.9208], ["O", 0.7029, 0.8485, 0.8212], ["La", 0.0913, 0.7368, 0.6279], ["O", 0.6288, 0.819, 0.9622], ["O", 0.821, 0.8515, 0.715], ["O", 0.455, 0.9918, 0.8245], ["O", 0.8319, 0.1362, 0.6035], ["O", 0.8482, 0.4924, 0.7327], ["La", 0.0381, 0.9597, 0.6914], ["La", 0.2134, 0.7125, 0.9351], ["O", 0.5152, 0.4232, 0.9178], ["La", 0.0066, 0.0707, 0.6229], ["La", 0.4573, 0.9983, 0.8769], ["O", 0.6786, 0.5605, 0.6723], ["N", 0.0258, 0.7297, 0.9187], ["O", 0.1648, 0.5621, 0.7252], ["La", 0.2345, 0.7761, 0.8159], ["O", 0.1681, 0.8604, 0.7144], ["La", 0.0723, 0.3196, 0.9394], ["O", 0.2681, 0.5262, 0.6734], ["O", 0.4973, 0.02, 0.6007], ["O", 0.3156, 0.6065, 0.8138], ["O", 0.2172, 0.3703, 0.7721], ["La", 0.0393, 0.6893, 0.7488], ["La", 0.0809, 0.3887, 0.8071], ["O", 0.1393, 0.2948, 0.6024], ["O", 0.3795, 0.1421, 0.7697], ["La", 0.812, 0.2834, 0.7516], ["La", 0.76, 0.8693, 0.7582], ["O", 0.7035, 0.8191, 0.6012], ["La", 0.8276, 0.5154, 0.8092], ["La", 0.4365, 0.0059, 0.7441], ["O", 0.6259, 0.2935, 0.961], ["N", 0.6635, 0.3448, 0.6072], ["La", 0.9905, 0.7072, 0.8729], ["La", 0.1392, 0.1585, 0.8768], ["La", 0.1761, 0.1532, 0.7622], ["La", 0.5889, 0.4438, 0.8729], ["La", 0.3789, 0.2119, 0.9396], ["La", 0.6051, 0.7139, 0.6872], ["La", 0.2626, 0.7302, 0.6886], ["La", 0.7159, 0.8537, 0.8728], ["La", 0.5431, 0.6091, 0.8154], ["O", 0.4507, 0.0628, 0.9201], ["La", 0.297, 0.4955, 0.6271], ["N", 0.3596, 0.8497, 0.9733], ["La", 0.8548, 0.3375, 0.6256], ["O", 0.3479, 0.6899, 0.6022], ["O", 0.8897, 0.7243, 0.7819], ["O", 0.5753, 0.4077, 0.8199], ["O", 0.2668, 0.1057, 0.6021], ["O", 0.7464, 0.734, 0.9081], ["O", 0.2546, 0.3344, 0.9665], ["O", 0.1208, 0.337, 0.8494], ["O", 0.8262, 0.6795, 0.9627], ["O", 0.5525, 0.6766, 0.7677], ["O", 0.2921, 0.8041, 0.7693], ["La", 0.558, 0.8734, 0.6251], ["O", 0.3984, 0.1944, 0.8647], ["O", 0.9523, 0.0491, 0.783], ["O", 0.0321, 0.5231, 0.6021], ["O", 0.1737, 0.0128, 0.9757], ["O", 0.5196, 0.6605, 0.6449], ["O", 0.6256, 0.199, 0.7222], ["O", 0.0506, 0.169, 0.6632], ["O", 0.8238, 0.2815, 0.8065], ["O", 0.1607, 0.1643, 0.718], ["O", 0.897, 0.7001, 0.6003], ["La", 0.8858, 0.3108, 0.8673], ["O", 0.5536, 0.866, 0.9067], ["La", 0.3206, 0.6112, 0.7601], ["La", 0.9564, 0.8781, 0.9332], ["N", 0.508, 0.6067, 0.8638], ["O", 0.0284, 0.8939, 0.6478], ["O", 0.6978, 0.08, 0.8605], ["O", 0.7112, 0.9197, 0.6634], ["La", 0.5305, 0.6425, 0.9279], ["La", 0.6936, 0.0732, 0.6916], ["La", 0.4019, 0.1661, 0.8172], ["O", 0.9689, 0.5509, 0.6592], ["O", 0.472, 0.4767, 0.6021], ["O", 0.0145, 0.5442, 0.8403], ["N", 0.0281, 0.5083, 0.9572], ["La", 0.6097, 0.0133, 0.9436], ["O", 0.3246, 0.8641, 0.6497], ["La", 0.8196, 0.4982, 0.9373], ["O", 0.9801, 0.2399, 0.898], ["La", 0.6822, 0.6023, 0.6238], ["La", 0.283, 0.5704, 0.868], ["La", 0.9452, 0.892, 0.8187], ["O", 0.8065, 0.6519, 0.841], ["N", 0.9691, 0.9362, 0.8677], ["O", 0.2605, 0.78, 0.8668], ["O", 0.487, 0.8493, 0.7088]]}, "structure_after_r2scan": {"lattice_angstrom": [[9.567, 5.524, 0.0], [-9.567, 5.524, 0.0], [0.0, 0.0, 49.666]], "sites_fractional": [["Ga", 0.0002, 0.5015, 0.5668], ["Ga", 0.1706, 0.8359, 0.5568], ["Ga", 0.001, 0.0008, 0.5559], ["Ga", 0.1619, 0.3327, 0.5652], ["Ga", 0.3357, 0.6706, 0.5658], ["Ga", 0.3224, 0.1598, 0.567], ["Ga", 0.4886, 0.4902, 0.5658], ["Ga", 0.6712, 0.8273, 0.5656], ["Ga", 0.5037, 0.0055, 0.564], ["Ga", 0.6622, 0.335, 0.57], ["Ga", 0.8379, 0.6652, 0.5653], ["Ga", 0.8305, 0.1651, 0.5664], ["N", 0.1674, 0.667, 0.5517], ["N", 0.3354, 0.0026, 0.5508], ["N", 0.166, 0.1691, 0.5506], ["N", 0.3282, 0.5006, 0.5521], ["N", 0.5056, 0.8357, 0.5527], ["N", 0.4916, 0.325, 0.5532], ["N", 0.6651, 0.658, 0.5527], ["N", 0.8322, 0.9986, 0.5515], ["N", 0.6694, 0.1719, 0.5525], ["N", 0.8332, 0.4983, 0.5527], ["N", 0.0013, 0.8336, 0.5502], ["N", 0.9963, 0.3332, 0.5525], ["Ga", 0.1665, 0.6635, 0.5121], ["Ga", 0.3363, 0.0032, 0.5117], ["Ga", 0.17, 0.1702, 0.5116], ["Ga", 0.3332, 0.5002, 0.5131], ["Ga", 0.5007, 0.8336, 0.5133], ["Ga", 0.5003, 0.3325, 0.514], ["Ga", 0.6657, 0.6645, 0.5134], ["Ga", 0.8301, 0.0004, 0.5119], ["Ga", 0.6679, 0.1694, 0.5136], ["Ga", 0.8324, 0.498, 0.5138], ["Ga", 0.9982, 0.831, 0.5105], ["Ga", 0.9991, 0.3333, 0.5134], ["N", 0.0, 0.5, 0.4997], ["N", 0.1667, 0.8333, 0.4997], ["N", 0.0, 0.0, 0.4997], ["N", 0.1667, 0.3333, 0.4997], ["N", 0.3333, 0.6667, 0.4997], ["N", 0.3333, 0.1667, 0.4997], ["N", 0.5, 0.5, 0.4997], ["N", 0.6667, 0.8333, 0.4997], ["N", 0.5, 0.0, 0.4997], ["N", 0.6667, 0.3333, 0.4997], ["N", 0.8333, 0.6667, 0.4997], ["N", 0.8333, 0.1667, 0.4997], ["Ga", 0.0, 0.5, 0.4603], ["Ga", 0.1667, 0.8333, 0.4603], ["Ga", 0.0, 0.0, 0.4603], ["Ga", 0.1667, 0.3333, 0.4603], ["Ga", 0.3333, 0.6667, 0.4603], ["Ga", 0.3333, 0.1667, 0.4603], ["Ga", 0.5, 0.5, 0.4603], ["Ga", 0.6667, 0.8333, 0.4603], ["Ga", 0.5, 0.0, 0.4603], ["Ga", 0.6667, 0.3333, 0.4603], ["Ga", 0.8333, 0.6667, 0.4603], ["Ga", 0.8333, 0.1667, 0.4603], ["N", 0.1667, 0.6667, 0.4474], ["N", 0.3333, 1.0, 0.4474], ["N", 0.1667, 0.1667, 0.4474], ["N", 0.3333, 0.5, 0.4474], ["N", 0.5, 0.8333, 0.4474], ["N", 0.5, 0.3333, 0.4474], ["N", 0.6667, 0.6667, 0.4474], ["N", 0.8333, 1.0, 0.4474], ["N", 0.6667, 0.1667, 0.4474], ["N", 0.8333, 0.5, 0.4474], ["N", 0.0, 0.8333, 0.4474], ["N", 1.0, 0.3333, 0.4474], ["Ga", 0.1667, 0.6667, 0.408], ["Ga", 0.3333, 1.0, 0.408], ["Ga", 0.1667, 0.1667, 0.408], ["Ga", 0.3333, 0.5, 0.408], ["Ga", 0.5, 0.8333, 0.408], ["Ga", 0.5, 0.3333, 0.408], ["Ga", 0.6667, 0.6667, 0.408], ["Ga", 0.8333, 1.0, 0.408], ["Ga", 0.6667, 0.1667, 0.408], ["Ga", 0.8333, 0.5, 0.408], ["Ga", 0.0, 0.8333, 0.408], ["Ga", 1.0, 0.3333, 0.408], ["N", 0.0, 0.5, 0.3952], ["N", 0.1667, 0.8333, 0.3952], ["N", 0.0, 0.0, 0.3952], ["N", 0.1667, 0.3333, 0.3952], ["N", 0.3333, 0.6667, 0.3952], ["N", 0.3333, 0.1667, 0.3952], ["N", 0.5, 0.5, 0.3952], ["N", 0.6667, 0.8333, 0.3952], ["N", 0.5, 0.0, 0.3952], ["N", 0.6667, 0.3333, 0.3952], ["N", 0.8333, 0.6667, 0.3952], ["N", 0.8333, 0.1667, 0.3952], ["Ga", 0.0, 0.5, 0.3558], ["Ga", 0.1667, 0.8333, 0.3558], ["Ga", 0.0, 0.0, 0.3558], ["Ga", 0.1667, 0.3333, 0.3558], ["Ga", 0.3333, 0.6667, 0.3558], ["Ga", 0.3333, 0.1667, 0.3558], ["Ga", 0.5, 0.5, 0.3558], ["Ga", 0.6667, 0.8333, 0.3558], ["Ga", 0.5, 0.0, 0.3558], ["Ga", 0.6667, 0.3333, 0.3558], ["Ga", 0.8333, 0.6667, 0.3558], ["Ga", 0.8333, 0.1667, 0.3558], ["N", 0.1667, 0.6667, 0.3429], ["N", 0.3333, 1.0, 0.3429], ["N", 0.1667, 0.1667, 0.3429], ["N", 0.3333, 0.5, 0.3429], ["N", 0.5, 0.8333, 0.3429], ["N", 0.5, 0.3333, 0.3429], ["N", 0.6667, 0.6667, 0.3429], ["N", 0.8333, 1.0, 0.3429], ["N", 0.6667, 0.1667, 0.3429], ["N", 0.8333, 0.5, 0.3429], ["N", 0.0, 0.8333, 0.3429], ["N", 1.0, 0.3333, 0.3429], ["H", 0.3333, 1.0, 0.3223], ["H", 0.1667, 0.1667, 0.3223], ["H", 0.3333, 0.5, 0.3223], ["H", 0.5, 0.8333, 0.3223], ["H", 0.6667, 0.6667, 0.3223], ["H", 0.6667, 0.1667, 0.3223], ["H", 0.8333, 0.5, 0.3223], ["H", 0.0, 0.8333, 0.3223], ["H", 1.0, 0.3333, 0.3223], ["Ga", 0.0016, 0.5048, 0.9951], ["Ga", 0.186, 0.8435, 0.9986], ["Ga", 0.0229, 0.0042, 0.0015], ["Ga", 0.179, 0.3422, 1.0], ["Ga", 0.3365, 0.6932, 0.0002], ["Ga", 0.3141, 0.1541, 0.0033], ["Ga", 0.4973, 0.5008, 0.0065], ["Ga", 0.6671, 0.8326, 0.9985], ["Ga", 0.4837, 0.9827, 0.0033], ["Ga", 0.658, 0.3217, 0.9967], ["Ga", 0.8329, 0.6668, 0.9994], ["Ga", 0.838, 0.1641, 0.9966], ["N", 0.1602, 0.6649, 0.0136], ["N", 0.3351, 0.0055, 0.0166], ["N", 0.1658, 0.1771, 0.0163], ["N", 0.3373, 0.5166, 0.0126], ["N", 0.5105, 0.8345, 0.016], ["N", 0.4913, 0.3276, 0.0115], ["N", 0.6667, 0.6668, 0.0133], ["N", 0.8433, 0.9976, 0.0103], ["N", 0.6636, 0.1572, 0.0107], ["N", 0.8261, 0.4931, 0.0106], ["N", 0.0055, 0.829, 0.0122], ["N", 0.003, 0.3352, 0.0102], ["Ga", 0.1645, 0.6657, 0.0519], ["Ga", 0.3328, 0.9994, 0.0543], ["Ga", 0.1658, 0.168, 0.0541], ["Ga", 0.3319, 0.5027, 0.0525], ["Ga", 0.5012, 0.8327, 0.0537], ["Ga", 0.4998, 0.331, 0.0523], ["Ga", 0.6686, 0.6691, 0.0527], ["Ga", 0.8347, 0.0002, 0.0508], ["Ga", 0.6668, 0.1653, 0.051], ["Ga", 0.8334, 0.4989, 0.0505], ["Ga", 0.0013, 0.8321, 0.0518], ["Ga", 0.0001, 0.3343, 0.0504], ["N", 0.0, 0.5, 0.0652], ["N", 0.1667, 0.8333, 0.0652], ["N", 0.0, 0.0, 0.0652], ["N", 0.1667, 0.3333, 0.0652], ["N", 0.3333, 0.6667, 0.0652], ["N", 0.3333, 0.1667, 0.0652], ["N", 0.5, 0.5, 0.0652], ["N", 0.6667, 0.8333, 0.0652], ["N", 0.5, 0.0, 0.0652], ["N", 0.6667, 0.3333, 0.0652], ["N", 0.8333, 0.6667, 0.0652], ["N", 0.8333, 0.1667, 0.0652], ["Ga", 0.0, 0.5, 0.1046], ["Ga", 0.1667, 0.8333, 0.1046], ["Ga", 0.0, 0.0, 0.1046], ["Ga", 0.1667, 0.3333, 0.1046], ["Ga", 0.3333, 0.6667, 0.1046], ["Ga", 0.3333, 0.1667, 0.1046], ["Ga", 0.5, 0.5, 0.1046], ["Ga", 0.6667, 0.8333, 0.1046], ["Ga", 0.5, 0.0, 0.1046], ["Ga", 0.6667, 0.3333, 0.1046], ["Ga", 0.8333, 0.6667, 0.1046], ["Ga", 0.8333, 0.1667, 0.1046], ["N", 0.1667, 0.6667, 0.1175], ["N", 0.3333, 1.0, 0.1175], ["N", 0.1667, 0.1667, 0.1175], ["N", 0.3333, 0.5, 0.1175], ["N", 0.5, 0.8333, 0.1175], ["N", 0.5, 0.3333, 0.1175], ["N", 0.6667, 0.6667, 0.1175], ["N", 0.8333, 1.0, 0.1175], ["N", 0.6667, 0.1667, 0.1175], ["N", 0.8333, 0.5, 0.1175], ["N", 0.0, 0.8333, 0.1175], ["N", 1.0, 0.3333, 0.1175], ["Ga", 0.1667, 0.6667, 0.1569], ["Ga", 0.3333, 1.0, 0.1569], ["Ga", 0.1667, 0.1667, 0.1569], ["Ga", 0.3333, 0.5, 0.1569], ["Ga", 0.5, 0.8333, 0.1569], ["Ga", 0.5, 0.3333, 0.1569], ["Ga", 0.6667, 0.6667, 0.1569], ["Ga", 0.8333, 1.0, 0.1569], ["Ga", 0.6667, 0.1667, 0.1569], ["Ga", 0.8333, 0.5, 0.1569], ["Ga", 0.0, 0.8333, 0.1569], ["Ga", 1.0, 0.3333, 0.1569], ["N", 0.0, 0.5, 0.1698], ["N", 0.1667, 0.8333, 0.1698], ["N", 0.0, 0.0, 0.1698], ["N", 0.1667, 0.3333, 0.1698], ["N", 0.3333, 0.6667, 0.1698], ["N", 0.3333, 0.1667, 0.1698], ["N", 0.5, 0.5, 0.1698], ["N", 0.6667, 0.8333, 0.1698], ["N", 0.5, 0.0, 0.1698], ["N", 0.6667, 0.3333, 0.1698], ["N", 0.8333, 0.6667, 0.1698], ["N", 0.8333, 0.1667, 0.1698], ["Ga", 0.0, 0.5, 0.2092], ["Ga", 0.1667, 0.8333, 0.2092], ["Ga", 0.0, 0.0, 0.2092], ["Ga", 0.1667, 0.3333, 0.2092], ["Ga", 0.3333, 0.6667, 0.2092], ["Ga", 0.3333, 0.1667, 0.2092], ["Ga", 0.5, 0.5, 0.2092], ["Ga", 0.6667, 0.8333, 0.2092], ["Ga", 0.5, 0.0, 0.2092], ["Ga", 0.6667, 0.3333, 0.2092], ["Ga", 0.8333, 0.6667, 0.2092], ["Ga", 0.8333, 0.1667, 0.2092], ["N", 0.1667, 0.6667, 0.2221], ["N", 0.3333, 1.0, 0.2221], ["N", 0.1667, 0.1667, 0.2221], ["N", 0.3333, 0.5, 0.2221], ["N", 0.5, 0.8333, 0.2221], ["N", 0.5, 0.3333, 0.2221], ["N", 0.6667, 0.6667, 0.2221], ["N", 0.8333, 1.0, 0.2221], ["N", 0.6667, 0.1667, 0.2221], ["N", 0.8333, 0.5, 0.2221], ["N", 0.0, 0.8333, 0.2221], ["N", 1.0, 0.3333, 0.2221], ["H", 0.3333, 1.0, 0.2426], ["H", 0.1667, 0.1667, 0.2426], ["H", 0.3333, 0.5, 0.2426], ["H", 0.5, 0.8333, 0.2426], ["H", 0.6667, 0.6667, 0.2426], ["H", 0.6667, 0.1667, 0.2426], ["H", 0.8333, 0.5, 0.2426], ["H", 0.0, 0.8333, 0.2426], ["H", 1.0, 0.3333, 0.2426], ["O", 0.6523, 0.2189, 0.6611], ["O", 0.7775, 0.4579, 0.8881], ["La", 0.746, 0.4361, 0.6895], ["La", 0.4451, 0.1415, 0.6292], ["O", 0.2554, 0.5679, 0.9177], ["La", 0.6363, 0.0463, 0.8146], ["O", 0.836, 0.1558, 0.9593], ["O", 0.8534, 0.2588, 0.7132], ["O", 0.1346, 0.9562, 0.8267], ["O", 0.6161, 0.049, 0.7658], ["O", 0.9621, 0.5103, 0.7788], ["La", 0.0861, 0.3578, 0.6987], ["O", 0.1097, 0.131, 0.9213], ["O", 0.6605, 0.8499, 0.821], ["La", 0.0714, 0.742, 0.6294], ["O", 0.625, 0.8272, 0.9625], ["O", 0.778, 0.8609, 0.7168], ["O", 0.4143, 0.998, 0.8261], ["O", 0.8302, 0.1437, 0.6031], ["O", 0.7941, 0.5006, 0.7327], ["La", 0.9944, 0.9542, 0.6934], ["La", 0.1995, 0.7389, 0.9333], ["O", 0.4756, 0.4214, 0.9193], ["La", 0.0033, 0.0889, 0.6227], ["La", 0.4201, 0.9979, 0.8785], ["O", 0.6594, 0.5657, 0.6726], ["N", 0.0016, 0.7466, 0.9185], ["O", 0.1206, 0.5797, 0.7236], ["La", 0.1985, 0.78, 0.8183], ["O", 0.1352, 0.8769, 0.7158], ["La", 0.0603, 0.3371, 0.9389], ["O", 0.2815, 0.554, 0.6789], ["O", 0.4942, 0.0198, 0.6002], ["O", 0.2714, 0.608, 0.8099], ["O", 0.1676, 0.3796, 0.7657], ["La", 0.9968, 0.6911, 0.7493], ["La", 0.0442, 0.3881, 0.8052], ["O", 0.1452, 0.304, 0.6013], ["O", 0.319, 0.1402, 0.7732], ["La", 0.772, 0.3006, 0.7519], ["La", 0.7066, 0.888, 0.7579], ["O", 0.6987, 0.8223, 0.6017], ["La", 0.7896, 0.516, 0.8113], ["La", 0.3901, 0.0151, 0.7465], ["O", 0.6222, 0.2934, 0.9605], ["N", 0.657, 0.3456, 0.6076], ["La", 0.9592, 0.7192, 0.8733], ["La", 0.1081, 0.1572, 0.8756], ["La", 0.1308, 0.1636, 0.7597], ["La", 0.5577, 0.4549, 0.8748], ["La", 0.3341, 0.2024, 0.9377], ["La", 0.5549, 0.6927, 0.6878], ["La", 0.237, 0.7473, 0.6901], ["La", 0.6705, 0.8429, 0.8731], ["La", 0.4955, 0.6076, 0.8156], ["O", 0.3995, 0.0354, 0.9233], ["La", 0.2803, 0.4968, 0.6287], ["N", 0.3504, 0.8455, 0.9743], ["La", 0.844, 0.336, 0.6276], ["O", 0.3371, 0.6875, 0.6023], ["O", 0.8834, 0.7299, 0.7869], ["O", 0.533, 0.4072, 0.822], ["O", 0.2547, 0.096, 0.6012], ["O", 0.7025, 0.7093, 0.9071], ["O", 0.2444, 0.3473, 0.9654], ["O", 0.1088, 0.3212, 0.843], ["O", 0.8055, 0.6838, 0.9636], ["O", 0.5159, 0.6834, 0.768], ["O", 0.2369, 0.8025, 0.7709], ["La", 0.5469, 0.8702, 0.6251], ["O", 0.3673, 0.1936, 0.8694], ["O", 0.9141, 0.0541, 0.7829], ["O", 0.0237, 0.5227, 0.6033], ["O", 0.1795, 0.0332, 0.9749], ["O", 0.5044, 0.6539, 0.6438], ["O", 0.5749, 0.2015, 0.7224], ["O", 0.0309, 0.223, 0.658], ["O", 0.7887, 0.2833, 0.8152], ["O", 0.1073, 0.1687, 0.7151], ["O", 0.8882, 0.7025, 0.6007], ["La", 0.8474, 0.3161, 0.8661], ["O", 0.5318, 0.8688, 0.9091], ["La", 0.288, 0.6268, 0.7584], ["La", 0.9103, 0.8808, 0.9312], ["N", 0.4589, 0.602, 0.8636], ["O", 0.0126, 0.9099, 0.6491], ["O", 0.6594, 0.0807, 0.8632], ["O", 0.6528, 0.9084, 0.6671], ["La", 0.4933, 0.6371, 0.9303], ["La", 0.6477, 0.0693, 0.6946], ["La", 0.3528, 0.169, 0.8208], ["O", 0.957, 0.5578, 0.6602], ["O", 0.4589, 0.4774, 0.6021], ["O", 0.9885, 0.5519, 0.8399], ["N", 0.015, 0.5239, 0.9573], ["La", 0.5885, 0.0165, 0.9444], ["O", 0.314, 0.8853, 0.6496], ["La", 0.804, 0.5103, 0.9372], ["O", 0.0081, 0.3161, 0.8938], ["La", 0.6676, 0.5984, 0.6243], ["La", 0.2292, 0.549, 0.8705], ["La", 0.9039, 0.8951, 0.8189], ["O", 0.7672, 0.6595, 0.8424], ["N", 0.9214, 0.9407, 0.8718], ["O", 0.2288, 0.7732, 0.8704], ["O", 0.4411, 0.8523, 0.7159]]}, "definitions": "The barrier for holes is the channel's valence edge less the insulator's, and that for electrons is the insulator's conduction edge less the channel's. By our own rule, the glass's valence edge passes over one filled level for every 20 anions, which in oxides usually puts it 0.2 to 0.7 eV under the highest, and with nitrogen can put it further. Its conduction edge passes over up to as many empty levels that are spread over fewer than ten atoms.", "notes_on_the_results": {"caveats": ["Half or more of this design's stacks partly crystallised, so its mean barriers aren't those of a wholly amorphous insulator."]}, "run_times": ["r²SCAN and HSE06 on the channel's crystal (4 atoms): 11 s on 16 vCPUs (Intel Xeon).", "melt, quench and vibrations of the glass with PET-MAD, 6 runs (90 atoms): 1,530 to 3,086 s each on 4 vCPUs (AMD EPYC).", "r²SCAN relaxation of the glass in the DFT code, 6 runs (90 atoms): 169 to 448 s each on 16 vCPUs (AMD EPYC, Intel Xeon).", "levels of the glass in the DFT code, once with HSE06 and twice with dielectric-dependent PBE0, 6 runs (90 atoms): 265 to 980 s each on 16 vCPUs (AMD EPYC, Intel Xeon).", "melt and quench of the insulator on the channel with PET-MAD, 10 runs (274 atoms): 891 to 1,240 s each on 16 vCPUs (Intel Xeon).", "r²SCAN relaxation of the stack in the DFT code, 10 runs (364 atoms): 626 to 1,572 s each on 16 vCPUs (Intel Xeon)."]}